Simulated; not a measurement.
{"formula": "SrZn2Ga5", "space_group": "Immm", "property": "orbital make-up of the electronic states", "method": {"name": "r²SCAN, with Löwdin's projections of the states", "program": "our DFT code", "known_error": "In our tests on 61 crystals, our DFT code and VASP agreed within 0.05 eV on a centre and 1 point on a share nine times in ten, but another choice of orbitals often changes a share by 10 to 60% of itself, and typically moves a centre by 0.1 eV, or by 0.3 for an early metal's d and 0.7 for a metal's p."}, "notes": ["Our DFT code projects the states on free atoms' orbitals, made orthogonal by Löwdin's method, and our own script averages over energy, so counts and shares are approximate.", "A shell's centre is the mean energy of the middle 80% of its filled states, over all its element's atoms, and its marks are the means around their 10% and 90% points. Its count includes its share of the bonds, so a formally empty shell has one too.", "In our tests against measurement (in arXiv:1505.05245 and arXiv:2007.11150), r²SCAN put the d states of Zn and Cd 1.6 to 3.2 eV too high.", "Energies are from the Fermi level, and states are counted down to −17 eV. A shell may have gaps between its marks, so its centre is a mean and needn't be a level. Weight in a distant band can pull a mark far out, and the centre too.", "Densities of states are of both spins, and are converged to about 5%, except beside narrow peaks and in dips. Those at the Fermi level are averaged over about 0.1 eV, so beside a steep edge they take in its tail.", "The rest of the states lies in shells that aren't named, such as most elements' outer s, or in no orbital, as between the atoms. Most metals' empty p shells aren't projected on, so their neighbours' counts and shares take in part of that weight.", "The empty d shell of Sr is projected on for the shares, and not for the counts.", "The d shell of Sr is wide enough to take in part of the neighbours' states, so its weight at the Fermi level can be too high."], "structure": {"cell": {"a": 4.367, "b": 7.024, "c": 10.113}, "sites": [["Sr", "2a", 0, 0, 0], ["Zn", "4j", 0.5, 0, 0.2518], ["Ga", "2d", 0.5, 0, 0.5], ["Ga", "8l", 0, 0.1853, 0.3643]], "relaxed_in": "r²SCAN", "starting_structure": "a calculated one from the Alexandria database"}, "values": {"filled_shells": {"Zn 3d": {"electrons_per_atom": 9.9, "centre_eV": -7.99, "lower_mark_eV": -8.2, "upper_mark_eV": -7.6}, "Ga 4s": {"electrons_per_atom": 1.3, "centre_eV": -6.15, "lower_mark_eV": -10.2, "upper_mark_eV": -1.6}, "Ga 4p": {"electrons_per_atom": 2.4, "centre_eV": -3.72, "lower_mark_eV": -8.6, "upper_mark_eV": -0.8}}, "states_at_the_fermi_level_per_eV_per_atom": 0.22, "mean_states_per_eV_per_atom_in_ranges_from_the_fermi_level": {"−1.5 to 0 eV": 0.3, "−0.3 to 0 eV": 0.28, "0 to 0.3 eV": 0.19, "0 to 1.5 eV": 0.35}, "shares_at_the_fermi_level_percent": {"Ga 4p": 57, "Ga 4s": 21, "Sr 4d": 10, "Zn 3d": 1, "the rest": 11}, "states_at_the_fermi_level_per_eV_per_atom_of_its_element": {"Sr 4d": 0.18, "Zn 3d": 0.008, "Ga 4s": 0.073, "Ga 4p": 0.2}}, "ground_state": {"method": "r²SCAN", "program": "our DFT code", "energy_above_hull_meV_per_atom": 88, "magnetic_order": "none"}, "notes_on_the_results": {"notes": ["Within 1.5 eV of the Fermi level the density of states, per eV and atom and averaged over about 0.1 eV, is highest (0.53) at +1.10 eV. Within 1.5 eV of the Fermi level it is lowest (0.18) at +0.25 eV."]}, "run_times": {"this_property": ["Our DFT code, r²SCAN single point with density of states, 2 runs (8 atoms, 10×10×10 k-mesh, 18×18×18 k-mesh for the density of states): 47 to 52 s each on 16 vCPUs (AMD EPYC).", "Of these, the runs added for the analysis of the shells (methods run: r²SCAN) used 13 vCPU-minutes.", "Of these, the runs added for the analysis of the Fermi level (methods run: r²SCAN) used 14 vCPU-minutes.", "A calculation may also rest on runs that weren't added for it."]}}